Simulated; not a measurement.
{"formula": "AgV2F11", "space_group": "I4/mcm", "property": "effective masses", "method": {"name": "r²SCAN without spin–orbit coupling or phonons, as the bare bands' conductivity masses, averaged over each edge's carriers at 300 K", "program": "The DFT code and BoltzTraP2 26.3.1"}, "notes": ["A carrier's mass is the harmonic mean over directions.", "The distance to the next band is the least at one k-point, among the states within 0.1 eV of the edge.", "A density-of-states mass gives the effective density of states at 300 K, and can lie under the conductivity mass where a band isn't parabolic.", "Coordinates of k are in the reciprocal axes of the conventional cell.", "The remaining notes are on the crystal's structure and ground state.", "r²SCAN puts Cu's and Ag's filled d levels too high, so such a compound's gap is typically 1 to 2 eV too narrow, and can close."], "caution": "Some of these results are doubtful; see the notes after them.", "values": {"electron_mass_mₑ": 35, "electron_masses_by_direction_mₑ": {"in the ab plane": 33, "along c": 39}, "electron_density_of_states_mass_mₑ": 27, "effective_density_of_conduction_states_at_300_K_per_cm3": 3.6e+21, "conduction_bottom_at": "zone-boundary point k = (0, 0, 1)", "distance_to_the_next_conduction_band_eV": 0.0, "hole_mass_mₑ": 16, "hole_masses_by_direction_mₑ": {"in the ab plane": 19, "along c": 12}, "hole_density_of_states_mass_mₑ": 13, "effective_density_of_valence_states_at_300_K_per_cm3": 1.2e+21, "valence_top_at": "Γ", "distance_to_the_next_valence_band_eV": 0.0}, "structure": {"cell": {"a": 8.797, "c": 10.154}, "sites": [["Ag", "4a", 0, 0, 0.25], ["V", "8h", 0.1587, 0.6587, 0], ["F", "4d", 0, 0.5, 0], ["F", "8h", 0.295, 0.795, 0], ["F", "32m", 0.0521, 0.2464, 0.3767]], "relaxed_in": "r²SCAN", "starting_structure": "a calculated one from the Alexandria database"}, "ground_state": {"method": "r²SCAN", "program": "dft", "energy_above_hull_meV_per_atom": 28, "magnetic_order": "none"}, "notes_on_the_results": {"notes": ["The remaining notes are on the crystal's structure and ground state.", "The crystal's relaxation began in space group Ibam with 28 atoms in the primitive cell, and ended within 0.03 Å of the higher symmetry of space group I4/mcm."], "on_the_method": {"known_error": "We have no test on bands as narrow as its electrons' and holes', whose masses depend strongly on the functional, and whose real carriers often hop as small polarons."}}, "run_times": {"this_property": ["r²SCAN single point with band energies, 5 runs (28 atoms, 3×3×3 k-mesh): from 8 s (bands at 27 k-points) to 38 s (bands at 320 k-points) on 16 vCPUs (AMD EPYC), summing to 1.9 min.", "r²SCAN single point with band energies (28 atoms, 3×3×3 k-mesh, bands at 1 k-point): 11 s on 4 vCPUs (AMD EPYC).", "BoltzTraP2, band interpolation and Boltzmann transport (28 atoms, 22 bands, 197 irreducible k-points): 8 s on 4 vCPUs (AMD EPYC).", "Together these used 32 vCPU-minutes."]}}